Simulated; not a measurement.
{"formula": "As4S3", "space_group": "Pnma", "property": "relaxed structure and ground state", "method": {"name": "PBE", "program": "dft", "in_general": "The crystal is relaxed with density functional theory in a plane-wave PAW code, using PBE, a GGA functional, with spin. DFT starts from a learned potential's guess (PET-MAD or PET-OMat) where that lies near the starting structure, and from the starting structure too where the guess goes far. A few collinear magnetic orders are tried wherever a moment survives, and the relaxation keeps the starting symmetry unless such an order lowers it. All this is at 0 K, for perfectly ordered crystals, without zero-point energy, spin–orbit coupling, a Hubbard U or long-range dispersion forces.", "caveats": ["Another known form has the same space group, so a measurement may be of that."]}, "caution": "Some of these results are doubtful; see the notes after them.", "structure": {"cell": {"a": 9.639, "b": 8.9, "c": 11.274}, "sites": [["As", "4c", 0.0128, 0.25, 0.0867], ["As", "4c", 0.1721, 0.25, 0.5411], ["As", "8d", 0.153, 0.6081, 0.7828], ["S", "4c", 0.4011, 0.25, 0.5864], ["S", "8d", 0.1737, 0.0586, 0.4085]], "relaxed_in": "PBE", "starting_structure": "a measured one from the Crystallography Open Database", "before_relaxation": {"space_group": "Pnma", "cell": {"a": 9.12, "b": 7.99, "c": 10.1}, "sites": [["As", "4c", 0.0188, 0.25, 0.0697], ["As", "4c", 0.1575, 0.25, 0.5587], ["As", "8d", 0.1466, 0.5966, 0.7838], ["S", "4c", 0.3921, 0.25, 0.617], ["S", "8d", 0.1674, 0.0402, 0.4149]]}}, "values": {"volume_Å3_per_atom": 34.54, "density_g_per_cm3": 2.72, "formation_energy_eV_per_atom": -0.124, "band_gap_eV": 2.35, "least_direct_gap_eV": 2.35, "magnetic_order": "none"}, "measured": ["Measured at an unlisted temperature: a = 9.120 Å, b = 7.990 Å and c = 10.100 Å (Journal of the Chemical Society A: Inorganic, Physical, Theoretical, page 1800, 1970; COD 9012835). The relaxed volume is 31.4% larger. In the measured cell, the relaxed fractional coordinates put the farthest atom 0.32 Å from its measured place. One As atom's 2 nearest As in the measured crystal lie at a mean of 2.45 Å, and in the relaxed one the same atoms lie at a mean of 2.52 Å. One As atom's 3 nearest S in the measured crystal lie at a mean of 2.22 Å, and in the relaxed one the same atoms lie at a mean of 2.27 Å. Either the calculation or the measurement may be at fault, since published coordinates are often much less sure than the cell."], "notes_on_the_results": {"notes": ["Relaxed As₄S₃: space group Pnma, 28 atoms in the primitive cell, 34.54 Å³ per atom, 2.72 g/cm³", "Neighbours: As1 has 1 S at 2.23 Å and 2 As at 2.51 Å. As2 has 3 S at 2.27 Å [AsS₃ trigonal pyramid]. As3 has 1 S at 2.23 Å and 2 As at 2.51 and 2.53 Å. S1 has 2 As at 2.23 and 2.27 Å (106° apart). S2 has 2 As at 2.23 and 2.27 Å (106° apart).", "The strongest bonds, judged by their lengths, form separate As₄S₃ groups, and the shortest contact between those is As–S at 3.84 Å.", "DFT ends in this structure both from the starting structure and from a learned potential's guess.", "Formation energy: −0.124 eV per atom, from grey As (space group R-3m) and orthorhombic S₈ (space group Fddd).", "Magnetism: no moments survive from a start with parallel spins.", "Band gap (PBE): 2.35 eV, direct, at Γ."], "on_the_method": {"caveats": ["Its layers, chains or molecules are all but unbound in this functional, so its volume probably depends on where the relaxation stopped."]}}, "run_times": {"this_calculation": ["PBE single point, 2 runs (28 atoms, 3×3×3 k-mesh, spin-polarised): 50 to 54 s each on 4 vCPUs (Intel Xeon).", "PBE relaxation, 2 runs (28 atoms): 13 s (54 k-points, 2 steps) and 32 s (3×3×3 k-mesh, 15 steps) on 16 vCPUs (AMD EPYC).", "PBE relaxation, 2 runs (28 atoms, 8 steps): 42 s (12 k-points) and 60 s (8 k-points) on 4 vCPUs (Intel Xeon).", "PBE single point with band energies (28 atoms, 12 k-points, bands at 48 k-points): 15 s on 16 vCPUs (AMD EPYC).", "PBE single point with band energies (28 atoms, 12 k-points, bands at 11 k-points): 46 s on 4 vCPUs (Intel Xeon).", "Together these used 33 vCPU-minutes."]}}